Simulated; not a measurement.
{"formula": "Cs2FeO4", "space_group": "Pnma", "property": "electric field gradients and quadrupole couplings", "method": {"name": "r²SCAN+U (U = 2.5 eV on Fe)", "program": "dft", "known_error": "In our tests on 74 crystals, none a known magnet or with a U, 83 quadrupole couplings lay typically 10% from the measured ones, but small ones can be far off, and in four salts with nearly degenerate d orbitals Fe's Mössbauer splittings were mostly 1.6 to 3 times too large."}, "notes": ["The gradients are for atoms at rest. Vzz is the tensor's principal value of largest size. A coupling is the size of eQVzz/h, for the isotope's tabulated quadrupole moment Q (Stone, IAEA, INDC(NDS)-0833, 2021). A site's number counts its element's sites in the structure's order.", "The gradients are those of the magnetic state, whose order, uneven filling of the orbitals or slight distortion can give a site a gradient or an asymmetry that the structure's symmetry forbids. Where it makes a site's atoms differ, the largest is given. An NQR line leaves out the hyperfine field of that order, which would split it.", "The remaining notes are on the crystal's structure and ground state.", "In our tests on oxides, the gap in r²SCAN with a U missed measured ones by 0.5 eV on average, and was about as often too wide as too narrow.", "r²SCAN+U can choose the wrong magnetic order, or give one to a crystal that really has none."], "caution": "The crystal's structure or ground state is in some doubt; see the notes after the results.", "structure": {"cell": {"a": 8.429, "b": 6.274, "c": 11.113}, "sites": [["Cs", "4c", 0.0152, 0.25, 0.1939], ["Cs", "4c", 0.3338, 0.25, 0.9087], ["Fe", "4c", 0.2625, 0.25, 0.5811], ["O", "4c", 0.2038, 0.25, 0.4397], ["O", "4c", 0.4564, 0.25, 0.5891], ["O", "8d", 0.1916, 0.036, 0.6473]], "relaxed_in": "r²SCAN+U (U = 2.5 eV on Fe)", "starting_structure": "a calculated one from the Materials Project"}, "values": {"sites": {"Cs1": {"Vzz_1e21_V_per_m2": -4.04, "asymmetry": 0.35, "isotope": "133Cs", "quadrupole_coupling_size_MHz": 0.335, "highest_NQR_line_MHz": 0.071}, "Cs2": {"Vzz_1e21_V_per_m2": 2.55, "asymmetry": 0.67, "isotope": "133Cs", "quadrupole_coupling_size_MHz": 0.212, "highest_NQR_line_MHz": 0.043}, "Fe": {"Vzz_1e21_V_per_m2": 0.27, "asymmetry": 0.62}, "O1": {"Vzz_1e21_V_per_m2": 11.0, "asymmetry": 0.02, "Vzz_axis": "towards a neighbouring Fe", "isotope": "17O", "quadrupole_coupling_size_MHz": 6.81, "highest_NQR_line_MHz": 2.04}, "O2": {"Vzz_1e21_V_per_m2": 10.5, "asymmetry": 0.02, "Vzz_axis": "along a (towards a neighbouring Fe)", "isotope": "17O", "quadrupole_coupling_size_MHz": 6.49, "highest_NQR_line_MHz": 1.95}, "O3": {"Vzz_1e21_V_per_m2": 10.9, "asymmetry": 0.01, "Vzz_axis": "towards a neighbouring Fe", "isotope": "17O", "quadrupole_coupling_size_MHz": 6.76, "highest_NQR_line_MHz": 2.03}}}, "ground_state": {"method": "r²SCAN+U", "program": "dft", "energy_above_hull_meV_per_atom": 45, "magnetic_order": "ferromagnetic", "kind_of_order_is_decided_in_this_method": false}, "notes_on_the_results": {"notes": ["By Löwdin's projections, O1's p orbital along the axis of Vzz holds 1.38 electrons, and the two across it 1.69 each on average; O2's p orbital along the axis of Vzz holds 1.38 electrons, and the two across it 1.68 each on average; O3's p orbital along the axis of Vzz holds 1.37 electrons, and the two across it 1.69 each on average. These counts move charge from anions to cations, so they compare only between sites with like neighbours, and to about 0.03 electron. In our tests such counts followed large changes of a gradient, but not always those of about 10%.", "The remaining notes are on the crystal's structure and ground state.", "The magnetic order is undecided, since the lowest states are too close to rank with confidence.", "The gap depends on the order: in r²SCAN+U and on the same k-points, another state, with opposed spins and no net moment, has a gap that is 0.14 eV wider.", "The electrons with a U may settle in several states, and this is the lowest that a search found in this cell."]}, "run_times": {"this_property": ["r²SCAN+U single point with electric field gradients (28 atoms, 96 k-points, spin-polarised): 77 s on 16 vCPUs (AMD EPYC).", "r²SCAN+U single point (28 atoms, 96 k-points, spin-polarised): 71 s on 16 vCPUs (AMD EPYC).", "Together these used 39 vCPU-minutes."]}}